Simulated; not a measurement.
{"material": "amorphous Al₅₇Ge₃₁Y₁₂ oxide", "family": "silicate glasses and oxynitrides", "design": {"base": "Al", "second": "Y", "second_percent": 12, "third": "Ge", "third_percent": 31, "fourth": null, "fourth_percent": 0, "nitrogen": 0}, "nominal_atomic_percent": {"Al": 21.47, "Ge": 11.68, "O": 62.34, "Y": 4.52}, "method": "One cell of this glass, which learned potentials quenched from the melt and DFT then relaxed. One cell's values scatter about the glass's. Springs kept the hot anions from pairing. So fast a quench leaves more disorder than a real glass has, and the composition may really crystallise or unmix. VASP then calculated the cells in r²SCAN+rVV10 at one k-point, without spin. A cell counts as relaxed if no force is over 0.15 eV/Å. A learned potential proposes how the ions follow a strain or a field, and directions in which it slides are pinned. That can leave one cell's modulus a fifth too high. The moduli are Voigt's averages, an upper bound. Neighbours are counted within 1.32 times the cation's usual distance to its three nearest anions, and their means are over the cations. The mean bond length averages each kind of bond's median. The formation energy is from the elements' crystals and molecules, whose runs had their own cutoff and k-meshes, with no correction. The electrons' responses are plain r²SCAN's. The spectrum is of independent electrons on a finer mesh, with the empty bands raised by HSE06's shift. Tauc's line is fitted where α is 30,000 to 200,000 per cm, and no gap is given where it ends well below the cells' lowest transitions. The index is at 633 nm, from ε∞ in a finite field, with that spectrum's dispersion.", "check_against_measurements": {"summary": "Against measurements on dense films and bulk glasses of oxides and oxynitrides, this method's mean error, and its root-mean-square error in a change, were: density 1% low and 5% (45 cases); Young's modulus 18% low and 21% (29 cases); index 1% high and 3% (34 cases); dielectric constant κ 3% low and 37% (76 cases); Tauc gap 13% low and 23% (31 cases, and 1 with no value). Over amorphous materials of all sorts, they were 1% high and 2% for 50 bond lengths, and 1% high and 13% for 53 coordination numbers. No formation energy or thermal conductivity was compared.", "properties": {"density": {"bar": "met", "least_change_taken_as_resolved": "12%"}, "Young's modulus": {"bar": "missed, with an error in a change of 21% (23% among films), against a bar of 11% and 64% for predicting no change", "least_change_taken_as_resolved": "26%"}, "refractive index": {"bar": "missed, with an error in a change of 4.1% among films, against a bar of 3.5% and 19% for predicting no change", "least_change_taken_as_resolved": "7%"}, "dielectric constant κ": {"bar": "missed, with an error in a change of 37% (45% among films), against a bar of 15% and 90% for predicting no change", "least_change_taken_as_resolved": "57%"}, "Tauc gap": {"bar": "missed, with an error in a change of 23%, against a bar of 9% and 39% for predicting no change", "least_change_taken_as_resolved": "26%"}, "mean bond length": {"bar": "missed, with an error in a change of 2.7% among films, against a bar of 2% and 22% for predicting no change", "least_change_taken_as_resolved": "4%"}, "mean coordination number": {"bar": "missed, with an error in a change of 13% (15% among films), against a bar of 10% and 69% for predicting no change", "least_change_taken_as_resolved": "17%"}}}, "atoms_in_the_cell": {"Al": 22, "Ge": 12, "O": 63, "Y": 4}, "density_g_per_cm3": 3.792, "youngs_modulus_gpa": 114.715, "mean_coordination": 4.658, "mean_bond_length_angstrom": 1.863, "formation_energy_ev_per_atom": -2.771, "static_dielectric_constant": 8.434, "refractive_index": 1.721, "tauc_gap_ev": 5.056, "bulk_modulus_gpa": 79.336, "shear_modulus_gpa": 45.558, "electronic_dielectric_constant": 2.906, "hse06_gap_between_levels_at_gamma_ev": 4.894, "failures": [], "structure_from_the_learned_potential": {"cubic_cell_side_angstrom": 10.766, "positions_angstrom": {"Al": [[1.07, 5.236, 9.435], [3.757, 9.141, 2.503], [0.496, 8.485, 2.187], [6.321, 3.351, 4.481], [7.391, 0.7, 3.714], [9.243, 3.75, 0.25], [1.766, 7.568, 4.821], [0.087, 8.257, 9.643], [3.44, 1.583, 7.624], [6.33, 0.238, 6.607], [8.196, 3.447, 7.3], [5.841, 2.515, 8.464], [0.188, 5.078, 1.779], [2.136, 3.047, 2.322], [2.545, 2.071, 5.029], [9.072, 9.481, 0.409], [6.146, 4.157, 1.34], [7.958, 5.553, 2.769], [8.136, 6.319, 5.562], [4.734, 1.293, 2.742], [0.286, 1.448, 6.709], [6.929, 7.057, 10.696]], "Ge": [[2.803, 6.284, 2.336], [4.156, 2.765, 10.688], [3.701, 9.885, 5.528], [2.176, 0.344, 1.181], [6.993, 8.507, 2.584], [2.366, 4.875, 6.692], [6.96, 1.396, 0.515], [10.13, 1.173, 1.988], [1.964, 10.491, 8.903], [5.355, 5.021, 6.589], [4.107, 6.171, 10.353], [9.061, 5.857, 8.617]], "O": [[5.898, 1.699, 4.088], [7.479, 3.118, 0.586], [8.785, 5.282, 6.988], [5.253, 1.544, 7.117], [4.823, 4.544, 10.741], [9.212, 4.974, 1.63], [6.411, 6.371, 6.173], [1.678, 5.891, 5.418], [5.415, 7.162, 9.714], [1.273, 0.104, 10.496], [1.433, 8.864, 8.748], [2.887, 3.185, 6.356], [1.16, 4.522, 7.876], [3.74, 7.038, 1.076], [3.092, 7.546, 3.539], [7.871, 9.74, 3.424], [3.033, 4.611, 2.25], [9.917, 2.158, 0.603], [10.62, 6.579, 9.034], [0.589, 3.772, 2.888], [7.695, 3.331, 5.554], [2.034, 9.368, 1.895], [4.992, 4.233, 5.12], [7.569, 2.131, 8.342], [5.369, 8.606, 2.172], [5.623, 1.673, 10.123], [2.506, 8.717, 5.895], [2.589, 2.363, 0.649], [1.043, 6.587, 2.157], [7.132, 10.112, 7.913], [7.504, 7.117, 3.492], [9.504, 9.333, 9.458], [4.047, 10.255, 3.856], [6.832, 5.815, 1.13], [0.805, 1.977, 5.116], [10.245, 10.661, 6.76], [8.906, 4.296, 9.348], [8.983, 5.391, 4.302], [7.693, 8.385, 0.886], [3.092, 0.703, 5.997], [7.86, 6.99, 9.177], [3.869, 5.669, 7.254], [6.292, 4.158, 7.815], [3.234, 2.178, 3.449], [5.023, 2.736, 1.569], [6.486, 0.665, 2.03], [10.006, 10.182, 1.822], [8.422, 7.917, 6.262], [6.804, 4.205, 3.015], [3.955, 2.857, 8.893], [2.562, 6.035, 9.688], [7.667, 0.349, 5.468], [1.125, 1.254, 2.33], [9.773, 2.623, 6.94], [10.476, 8.147, 0.624], [5.26, 9.569, 6.257], [0.329, 8.375, 4.008], [0.365, 4.532, 0.102], [3.891, 0.161, 1.506], [1.498, 1.252, 7.995], [8.128, 0.26, 10.688], [3.623, 0.044, 8.629], [9.02, 1.593, 3.33]], "Y": [[6.502, 8.115, 7.595], [8.879, 0.413, 8.474], [9.349, 9.494, 5.196], [9.807, 3.355, 4.671]]}}, "structure_relaxed_by_dft": {"cubic_cell_side_angstrom": 10.74, "positions_angstrom": {"Al": [[1.054, 5.207, 9.404], [3.752, 9.124, 2.472], [0.492, 8.468, 2.182], [6.3, 3.34, 4.481], [7.376, 0.7, 3.718], [9.215, 3.742, 0.232], [1.769, 7.548, 4.809], [0.109, 8.227, 9.62], [3.433, 1.591, 7.6], [6.327, 0.25, 6.599], [8.171, 3.456, 7.312], [5.824, 2.511, 8.452], [0.172, 5.071, 1.775], [2.113, 3.03, 2.32], [2.546, 2.068, 5.018], [9.063, 9.446, 0.405], [6.118, 4.142, 1.337], [7.924, 5.536, 2.752], [8.11, 6.333, 5.51], [4.72, 1.268, 2.746], [0.294, 1.466, 6.708], [6.905, 7.044, 10.678]], "Ge": [[2.799, 6.263, 2.337], [4.139, 2.749, 10.663], [3.708, 9.862, 5.503], [2.165, 0.346, 1.164], [6.975, 8.486, 2.59], [2.367, 4.859, 6.687], [6.94, 1.384, 0.518], [10.094, 1.168, 1.98], [1.969, 10.453, 8.864], [5.349, 5.021, 6.582], [4.088, 6.156, 10.312], [9.036, 5.858, 8.576]], "O": [[5.878, 1.687, 4.095], [7.457, 3.112, 0.579], [8.759, 5.285, 6.948], [5.245, 1.548, 7.095], [4.804, 4.531, 10.719], [9.174, 4.97, 1.606], [6.396, 6.373, 6.154], [1.687, 5.87, 5.403], [5.401, 7.15, 9.682], [1.254, 0.082, 10.456], [1.46, 8.813, 8.711], [2.892, 3.168, 6.354], [1.137, 4.488, 7.846], [3.707, 7.026, 1.059], [3.098, 7.535, 3.532], [7.849, 9.713, 3.441], [3.032, 4.585, 2.253], [9.889, 2.153, 0.591], [10.602, 6.56, 8.995], [0.573, 3.762, 2.878], [7.666, 3.337, 5.56], [2.026, 9.349, 1.891], [4.97, 4.231, 5.111], [7.547, 2.123, 8.337], [5.356, 8.569, 2.139], [5.601, 1.656, 10.099], [2.507, 8.699, 5.88], [2.565, 2.343, 0.648], [1.036, 6.569, 2.16], [7.11, 10.097, 7.914], [7.463, 7.086, 3.507], [9.508, 9.314, 9.429], [4.063, 10.239, 3.825], [6.799, 5.805, 1.139], [0.806, 1.987, 5.111], [10.244, 10.645, 6.757], [8.874, 4.283, 9.298], [8.967, 5.381, 4.27], [7.689, 8.356, 0.897], [3.088, 0.7, 5.977], [7.844, 6.984, 9.167], [3.861, 5.664, 7.261], [6.285, 4.157, 7.815], [3.223, 2.163, 3.436], [5.009, 2.715, 1.569], [6.474, 0.651, 2.041], [9.985, 10.144, 1.823], [8.416, 7.914, 6.243], [6.78, 4.183, 3.01], [3.945, 2.855, 8.867], [2.538, 6.016, 9.651], [7.669, 0.365, 5.472], [1.114, 1.25, 2.331], [9.745, 2.623, 6.94], [10.455, 8.11, 0.619], [5.273, 9.552, 6.225], [0.331, 8.357, 3.999], [0.349, 4.519, 0.101], [3.887, 0.155, 1.485], [1.509, 1.258, 7.98], [8.113, 0.244, 10.67], [3.63, 0.052, 8.611], [8.991, 1.594, 3.326]], "Y": [[6.483, 8.107, 7.587], [8.869, 0.418, 8.46], [9.357, 9.488, 5.192], [9.78, 3.359, 4.684]]}}, "run_times": ["melt and quench on the learned potential PET-MAD-S 1.6 (with VASP's single points, to correct its pressure), 6 runs (98 to 101 atoms): 3,896 to 9,522 s each on 4 vCPUs (AMD EPYC, Intel Xeon).", "r²SCAN+rVV10 relaxation in VASP, 6 runs (98 to 101 atoms): 420 to 1,017 s each on 16 vCPUs (AMD EPYC).", "r²SCAN response to a field in VASP, 4 runs (98 to 101 atoms): 870 to 1,689 s each on 16 vCPUs (AMD EPYC, Intel Xeon).", "r²SCAN+rVV10 force constants in VASP, 4 runs (98 to 101 atoms): 830 to 1,391 s each on 16 vCPUs (AMD EPYC, Intel Xeon).", "r²SCAN+rVV10 elastic constants in VASP, 6 runs (98 to 101 atoms): 691 to 1,602 s each on 16 vCPUs (AMD EPYC, Intel Xeon).", "HSE06 levels in VASP, 4 runs (98 to 101 atoms): 93 to 238 s each on 16 vCPUs (AMD EPYC, Intel Xeon).", "r²SCAN optical spectrum in VASP, 4 runs (98 to 101 atoms): 280 to 1,113 s each on 16 vCPUs (AMD EPYC, Intel Xeon)."]}